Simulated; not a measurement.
{"property": "XPS core-level shifts at a defect", "host": "Hf₀.₅Zr₀.₅O₂ in hafnia's polar orthorhombic form, with Hf and Zr in alternate (001) planes", "formula": "HfZrO4", "space_group": "Pc", "defect": "Sr on a site of Hf next to W on a site of Hf", "symbol": "Sr_Hf–W_Hf(0)", "charge": 0, "series": ["Core-level shifts of W in Hf₀.₅Zr₀.₅O₂ in hafnia's polar orthorhombic form, with Hf and Zr in alternate (001) planes", "Core-level shifts of Sr in Hf₀.₅Zr₀.₅O₂ in hafnia's polar orthorhombic form, with Hf and Zr in alternate (001) planes", "Core-level shifts of the host's atoms around a guest on a site of Hf next to W on a site of Hf in Hf₀.₅Zr₀.₅O₂ in hafnia's polar orthorhombic form, with Hf and Zr in alternate (001) planes"], "method": "Every value is calculated by DFT, and not measured, in the plane-wave PAW program VASP 6.6.1. The cell has 144 sites, on a lattice from r²SCAN in our DFT code, with one mean-value k-point, a cutoff of 410 eV and the PAW files Hf_sv_GW, O, Sr_sv, W_sv and Zr_sv. The start is the lowest state of this charge in an earlier search of many sites, shapes and spins, in r²SCAN and HSE06. Its relaxation is in the meta-GGA r²SCAN, as a closed shell. That state's bonds, charges and core levels are used to choose at most three atoms, within 5.5 Å of the defect. On that structure, r²SCAN, the screened hybrid HSE06 and the GGA PBEsol give each one's binding energy as the difference of two total energies (ΔSCF), without and with a whole core hole. Its electron leaves the cell, the valence electrons relax, and the atoms and the other core electrons are held. The hole has no spin, and there is no spin–orbit coupling. Such an energy holds a constant of the PAW file, so only its shift is given, from a reference in the same supercell. Our own code aligns each cell with the perfect one by its far atoms' core levels, and takes out the potential of a charged defect's images, as Kumagai and Oba's point charges (Phys. Rev. B 89, 195205) in the crystal's calculated static permittivity. Bader charges are from critic2, with the smooth valence density summed in the whole density's basins, so they can differ from all-electron ones. The warm-ups start from neutral atoms' density, which in a charged cell draws a harmless warning from VASP's mixer (BRMIX).", "definitions": "A positive shift is to a higher binding energy. It's that between two peaks of one sample, with one Fermi level, in the limit of few defects. A defect that moves the Fermi level also moves all the peaks together, which isn't counted. A charged defect's own potential is counted, with no screening by free carriers or by a nearby defect of the other sign. The initial-state part is from the Kohn–Sham core level in the ground state, and the screening part is the rest, which is negative where the electrons screen the hole better than at the reference. The final state is the one that an SCF with a closed shell reached, and there are no satellites, widths or intensities. Few atoms lie beside a dilute defect, so a shift doesn't show that its peak could be seen. A small v is a vacancy.", "lab_check": "This method missed its lab check, whose mark was a mean miss of 25%. On 36 shifts of a host's atom with one or two known bonds changed, r²SCAN's mean miss was 0.63 eV, or 56% of the measured shifts' mean size (59% in HSE06 and 52% in PBEsol). Of the 34 that were measured at 0.3 eV or more, it gave 33 the right sign and 1 almost no shift, but it gave the smaller shift of Si–H in silicon the wrong sign. All are lines of O, C, Si, Ge or As, so no metal's line was checked, and none was measured at a lone defect in a bulk crystal. They are of the same bond at a surface, at an interface or in a film, where its strain, screening and charge differ. Our shift was too large in 13 of the 14 where our defect was charged (mostly O–H), and too small in 15 of the 22 where it was neutral. On 6 shifts between two forms of a guest, mostly in heavily doped or implanted samples, r²SCAN's mean miss was 2.55 eV (89%), with every sign right. Most of that miss is from two shifts in SiO₂ between forms of opposite charge, which it made about 2.5 times too large.", "known_error": "In our tests in r²SCAN, a cell about twice as large moved 35 shifts at 16 charged defects by a mean 0.02 eV (1.5% of their mean size) and at most 0.08, and 12 shifts at 6 neutral ones by a mean 0.04 eV (6%) and at most 0.15, at a deep defect in silicon. A cutoff of 600 eV with harder PAW files for the light elements moved 20 shifts by a mean 0.01 eV (0.7%). Like atoms' core levels in the perfect cells differ by up to 0.04 eV, and mostly by under 0.01, so a shift of under 0.1 eV means little. Searching 61 defects again, with three times the random moves, found a lower state at 7 of their 183 stable charges (4%).", "lines": [{"line": "W 4f", "atom": "W1", "which": "the defect's own W", "neighbours_in_r²SCAN": "7 O at 1.79 to 2.24 Å", "Bader_charge_in_r²SCAN_e": 3.03, "against": "the line of W_Hf(+2) in the same crystal", "shift_eV": {"r²SCAN": -0.33, "HSE06": -0.35, "PBEsol": -0.32}, "agreement_between_methods": "The three methods agree on the sign. They span 0.03 eV, or 9% of their mean size.", "parts_in_r²SCAN_eV": {"initial_state": -0.38, "screening": 0.05}, "alignment_and_images_included_in_r²SCAN_eV": -0.33, "reference_sites_in_r²SCAN": [{"neighbours": "7 O at 1.84 to 2.19 Å", "Bader_charge_e": 3.06}]}, {"line": "Sr 3d", "atom": "Sr2", "which": "the defect's own Sr", "neighbours_in_r²SCAN": "8 O at 2.26 to 3.07 Å", "Bader_charge_in_r²SCAN_e": 1.59, "against": "the line of Sr_Hf(-2) in the same crystal", "shift_eV": {"r²SCAN": 0.41, "HSE06": 0.43, "PBEsol": 0.4}, "agreement_between_methods": "The three methods agree on the sign. They span 0.03 eV, or 7% of their mean size.", "parts_in_r²SCAN_eV": {"initial_state": 0.4, "screening": 0.01}, "alignment_and_images_included_in_r²SCAN_eV": 0.26, "reference_sites_in_r²SCAN": [{"neighbours": "8 O at 2.26 to 3.09 Å", "Bader_charge_e": 1.58}]}, {"line": "O 1s", "atom": "O3", "which": "the O whose bonds the defect changes most, or one of several such, which is on or near a site of its own, 1.8 Å from the nearest part of the defect", "neighbours_in_r²SCAN": "1 W at 1.79 Å, 1 Zr at 2.32 Å and 1 Sr at 2.48 Å", "Bader_charge_in_r²SCAN_e": -1.09, "against": "the line of O on the same kind of site in the perfect crystal", "shift_eV": {"r²SCAN": 1.04, "HSE06": 1.1, "PBEsol": 0.96}, "shift_from_the_mean_line_of_all_its_sites_eV": {"r²SCAN": 0.82, "HSE06": 0.86, "PBEsol": 0.73}, "agreement_between_methods": "The three methods agree on the sign. They span 0.14 eV, or 14% of their mean size.", "parts_in_r²SCAN_eV": {"initial_state": 1.44, "screening": -0.4}, "alignment_and_images_included_in_r²SCAN_eV": -0.06, "reference_sites_in_r²SCAN": [{"share": 0.25, "neighbours": "2 Hf at 2.12 to 2.24 Å and 2 Zr at 2.15 to 2.26 Å", "Bader_charge_e": -1.34, "shift_from_the_mean_eV": 0.21}, {"share": 0.25, "neighbours": "2 Hf at 2.13 to 2.25 Å and 2 Zr at 2.13 to 2.26 Å", "Bader_charge_e": -1.34, "shift_from_the_mean_eV": 0.23}, {"is_this_atom's": true, "share": 0.25, "neighbours": "2 Hf at 2.04 to 2.13 Å and 1 Zr at 2.17 Å", "Bader_charge_e": -1.32, "shift_from_the_mean_eV": -0.22}, {"share": 0.25, "neighbours": "2 Zr at 2.04 to 2.16 Å and 1 Hf at 2.13 Å", "Bader_charge_e": -1.32, "shift_from_the_mean_eV": -0.22}]}], "structure_in_r²SCAN": {"shape": "One W lies on a 7-fold site of Hf, with 7 O at 1.79 to 2.24 Å. One Sr lies on a 7-fold site of Hf, with 8 O at 2.26 to 3.07 Å. Those two atoms are 3.83 Å apart.", "largest_force_eV_per_Å": 0.03, "triplet_above_the_closed_shell_at_this_structure_and_k_point_eV": 3.29, "nearest_and_most_shifted_atoms": {"columns": "atom, x, y and z (Å from the defect's middle), Bader charge (e), and initial-state shift (eV; O 1s, Sr 3d and W 4f) from its own site in the perfect crystal, or for one of the defect's own atoms from its reference", "rows": ["W1 1.377 1.330 -0.021 +3.03 -0.38", "Sr2 -1.377 -1.329 0.021 +1.59 +0.40", "O3 0.625 -0.110 -0.779 -1.09 +1.44", "O4 2.281 2.583 -1.215 -1.24 +0.94", "O5 1.819 0.345 1.617 -1.23 +0.74", "O6 0.080 2.237 1.159 -1.25 +0.78", "O7 3.099 0.403 -0.617 -1.25 +0.49", "O8 2.606 2.649 1.214 -1.31 +0.31", "O9 -0.228 2.278 -1.254 -1.30 +0.14", "O10 -2.320 0.495 -0.911 -1.30 -0.59", "O11 -2.832 -2.526 1.364 -1.32 -0.47", "O12 -0.696 -0.370 2.131 -1.29 -0.35", "O13 -0.081 -2.847 -1.364 -1.35 -0.39", "O14 -3.010 -2.541 -1.349 -1.32 -0.31", "O15 0.025 -2.847 1.355 -1.32 -0.35", "O16 -3.371 0.253 1.730 -1.34 +0.03"]}, "references": {"Sr_Hf(-2)": "One Sr lies on a 7-fold site of Hf, with 8 O at 2.26 to 3.09 Å.", "W_Hf(+2)": "One W lies on a 7-fold site of Hf, with 7 O at 1.84 to 2.19 Å."}, "primitive_cell_Å": ["0.0000 5.0511 0.0000", "-0.0077 0.0000 5.0781", "5.2654 0.0000 -0.0080"], "supercell_matrix": [[-2, 1, -1], [1, -2, -1], [-1, -2, 1]], "nearest_image_Å": 12.5}, "run_times": ["r²SCAN relaxation in VASP, with core levels and a triplet's single point, 3 runs (144 atoms): 1,136 to 1,704 s each on 16 vCPUs (AMD EPYC, Intel Xeon).", "r²SCAN relaxation of the perfect cell in VASP, with core levels (144 atoms): 748 s on 16 vCPUs (AMD EPYC).", "r²SCAN single point in VASP, and its Bader charges in critic2, 4 runs (144 atoms): 196 to 316 s each on 16 vCPUs (AMD EPYC).", "r²SCAN single points without a core hole and with each, in VASP, from a semilocal warm-up, 4 runs (144 atoms): 310 to 1,071 s each on 16 vCPUs (AMD EPYC, Intel Xeon).", "HSE06 single point without a core hole, in VASP, from a semilocal warm-up, 4 runs (144 atoms): 1,276 to 1,634 s each on 16 vCPUs (AMD EPYC, Intel Xeon).", "HSE06 single point with a core hole, in VASP, from a semilocal warm-up, 9 runs (144 atoms): 953 to 1,786 s each on 16 vCPUs (AMD EPYC, Intel Xeon).", "PBEsol single points without a core hole and with each, in VASP, from a semilocal warm-up, 4 runs (144 atoms): 350 to 687 s each on 16 vCPUs (AMD EPYC, Intel Xeon).", "PBEsol single point without a core hole, in VASP, from a semilocal warm-up (144 atoms): 122 s on 16 vCPUs (AMD EPYC)."]}